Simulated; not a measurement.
{"formula": "La3Rh2Pt7", "space_group": "R-3m", "property": "electric field gradients and quadrupole couplings", "method": {"name": "r²SCAN", "program": "dft", "known_error": "These runs use's own PAW data, which differ from the ground state's."}, "notes": ["The gradients are for atoms at rest. Vzz is the tensor's principal value of largest size. A coupling is the size of eQVzz/h, for the isotope's tabulated quadrupole moment Q (Stone, IAEA, INDC(NDS)-0833, 2021). A site's number counts its element's sites in the structure's order.", "Spin–orbit coupling is left out, which can move the gradients at and beside Pt. In our tests it moved some heavy elements' by next to nothing, and Bi's in Bi₂Se₃ by over half."], "caution": "Some of these results are doubtful; see the notes after them.", "values": {"sites": {"La1": {"Vzz_1e21_V_per_m2": 15.1, "asymmetry": 0.0, "isotope": "139La", "quadrupole_coupling_size_MHz": 75.1, "highest_NQR_line_MHz": 16.1}, "La2": {"Vzz_1e21_V_per_m2": 1.82, "asymmetry": 0.0, "isotope": "139La", "quadrupole_coupling_size_MHz": 9.08, "highest_NQR_line_MHz": 1.95}, "Rh": {"Vzz_1e21_V_per_m2": -0.03}, "Pt1": {"Vzz_1e21_V_per_m2": -26.5, "asymmetry": 0.0, "Vzz_axis": "along c"}, "Pt2": {"Vzz_1e21_V_per_m2": -20.5, "asymmetry": 0.52, "Vzz_axis": "at 46° to its shortest bond (to Rh)"}}}, "structure": {"cell": {"a": 5.44, "c": 26.747}, "sites": [["La", "3a", 0, 0, 0], ["La", "6c", 0, 0, 0.1387], ["Rh", "6c", 0, 0, 0.3323], ["Pt", "3b", 0, 0, 0.5], ["Pt", "18h", 0.1653, 0.8347, 0.2516]], "relaxed_in": "r²SCAN", "starting_structure": "a calculated one from the Alexandria database"}, "ground_state": {"method": "r²SCAN", "program": "dft", "energy_above_hull_meV_per_atom": 15, "magnetic_order": "none"}, "notes_on_the_results": {"notes": ["By Löwdin's projections in the DFT code, Pt1's d orbitals hold 8.98 electrons, and dxy + dx²−y² − (dxz + dyz)/2 − dz² is +0.12, with z along the axis of Vzz; Pt2's d orbitals hold 8.92 electrons, and dxy + dx²−y² − (dxz + dyz)/2 − dz² is +0.12, with z along the axis of Vzz. These counts move charge from anions to cations, so they compare only between sites with like neighbours, and to about 0.03 electron. A positive imbalance makes Vzz more positive, but uneven p orbitals, which aren't counted, often outweigh it.", "The gradient at Pt1 and Pt2 is what is left of large parts that cancel.", "At La1, La2 and Rh, a coarser mesh of k-points may change the gradient by up to a quarter, or by 0.04 × 10²¹ V/m² where it is small.", "We haven't compared a gradient at Pt1 and Pt2 with measurement, so the known error doesn't cover it.", "At Rh the asymmetry comes out as 0.00. Only Vzz is given as a value, and it shows only that the gradient is near zero, since in a metal so small a one may be mostly the k-mesh's noise."]}, "run_times": {"this_property": ["r²SCAN single point with electric field gradients (12 atoms, 864 k-points): 1.8 min on 4 vCPUs (Intel Xeon).", "r²SCAN single point with electric field gradients on a coarser k-mesh as a check (12 atoms, 500 k-points): 92 s on 4 vCPUs (Intel Xeon).", "r²SCAN single point (12 atoms, 500 k-points): 38 s on 4 vCPUs (AMD EPYC).", "Together these used 16 vCPU-minutes."]}}